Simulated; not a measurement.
{"formula": "C6H8N2S4", "space_group": "P2_1/c", "property": "relaxed structure and formation energy", "method": {"name": "r²SCAN+rVV10", "program": "dft", "known_error": "On molecular and organic crystals with hydrogen in our tests, none with a Hubbard U, it put 14 formation energies 0.1 eV per atom below their measured enthalpies, and made volumes 5% too small, on average. Its competing phases and elements may have used any of our builds. Put on one zero, their energies agreed within 0.13 meV per atom in nine of ten, but about one magnetic run in fifty ended in another state."}, "notes": ["A learned potential took the relaxation's first steps, and DFT finished it. No distortion of lower symmetry was looked for, except any that an order of spins or orbitals brings, so the crystal may be unstable against one.", "The hull is built from a list of measured and predicted phases of these elements, in the same method. Most of those were relaxed by a learned potential and then loosely by DFT, which in a few left the potential's cell as it was.", "The formation energy leaves out zero-point energy, which matters with so much hydrogen.", "The cohesive energy is relative to free atoms, and not to free molecules.", "An organic compound can lie far above the hull and still keep, since its bonds change only over high barriers.", "The groups are judged by their atoms' distances, and leave out bonds to metals.", "A label such as C1 counts that element's sites, in the structure's order.", "The formation energy is relative to graphite, H₂ molecules, N₂ molecules and orthorhombic S₈.", "Our list of phases has no other structure of this formula, so none was compared.", "In a crystal of molecules, the gap in r²SCAN+rVV10 was typically 35 to 45% narrower than by G₀W₀ in our tests."], "structure": {"cell": {"a": 6.224, "b": 7.547, "c": 10.236, "beta": 107.78}, "sites": [["C", "4e", 0.0186, 0.1011, 0.3085], ["C", "4e", 0.2452, 0.0303, 0.3066], ["C", "4e", 0.3196, 0.1693, 0.9447], ["H", "4e", 0.0636, 0.6779, 0.2837], ["H", "4e", 0.0945, 0.4954, 0.1808], ["H", "4e", 0.2366, 0.5245, 0.7065], ["H", "4e", 0.31, 0.5694, 0.8864], ["N", "4e", 0.3989, 0.0254, 0.009], ["S", "4e", 0.0682, 0.2423, 0.4585], ["S", "4e", 0.4437, 0.2137, 0.3372]], "relaxed_in": "r²SCAN+rVV10", "before_relaxation": {"source": "a measured one from the Crystallography Open Database", "space_group": "P2_1/c", "cell": {"a": 6.3, "b": 7.737, "c": 10.485, "beta": 108.42}, "sites": [["C", "4e", 0.0292, 0.1064, 0.3135], ["C", "4e", 0.2523, 0.0402, 0.3104], ["C", "4e", 0.3234, 0.1649, 0.945], ["H", "4e", 0.0449, 0.6688, 0.2688], ["H", "4e", 0.0654, 0.5103, 0.1795], ["H", "4e", 0.237, 0.5113, 0.7236], ["H", "4e", 0.3082, 0.5473, 0.8792], ["N", "4e", 0.3993, 0.0247, 0.0092], ["S", "4e", 0.0737, 0.2479, 0.4562], ["S", "4e", 0.445, 0.2213, 0.3406]]}}, "values": {"formation_energy_eV_per_atom": 0.028, "energy_above_hull_meV_per_atom": 248, "cohesive_energy_eV_per_atom": 4.31, "band_gap_eV": 2.76, "gap_is_direct": false, "least_direct_gap_eV": 2.99, "density_g_per_cm3": 1.71, "volume_Å3_per_atom": 11.45, "magnetic_order": "none", "covalent_groups_of_non_metals_per_formula_unit": {"C6H8N2S4": 1}, "dimensions_of_bonding": 0, "is_polar": false, "nearest_neighbours_Å": {"C–H": 1.09, "C–N": 1.29, "C–S": 1.75}, "neighbours": {"C1 and C2": "2 H at 1.09 Å (109 to 110° apart), 1 C at 1.51 Å and 1 S at 1.82 Å (C–C–S 107 to 108°)", "C3": "1 N at 1.29 Å and 2 S at 1.75 and 1.76 Å", "H1, H2, H3 and H4": "1 C at 1.09 Å", "N": "1 C at 1.29 Å and 1 N at 1.38 Å (C–N–N 113°)", "S1 and S2": "2 C at 1.75 to 1.82 Å (95° apart)"}, "lowest_mixture_of_other_formulas": [{"formula": "(NH4)2S5", "space_group": "P2_1/c", "share_of_atoms": 0.562, "formation_energy_eV_per_atom": -0.3, "structure_is_from": "the Materials Project"}, {"formula": "C", "share_of_atoms": 0.3}, {"formula": "(NH4)2S", "space_group": "Fm-3m", "share_of_atoms": 0.138, "formation_energy_eV_per_atom": -0.377, "structure_is_from": "OQMD"}], "energy_above_that_mixture_meV_per_atom": 248}, "measured": ["Measured at an unlisted temperature: a = 6.300 Å, b = 7.737 Å, c = 10.485 Å and β = 108.42° (Xu et al., Acta Crystallographica E, 2004; COD 2204871). The relaxed volume is 5.6% smaller. In the measured cell, the relaxed fractional coordinates put every atom but H within 0.10 Å of its measured place, and every H within 0.22 Å. A measured place of H is often rough, above all where it was found with X-rays, which hardly see H and put it too near the atom that it is bonded to.", "Measured: volume 12.12 Å³/atom (293 K, diffraction)."], "notes_on_the_results": {"notes": ["Its volume ends 6% smaller than in the measured structure from which it began. The calculation leaves out thermal and zero-point expansion.", "The strongest bonds, judged by their lengths, form separate C₆H₈N₂S₄ groups, and the shortest contact between those is H–H at 2.47 Å. Between atoms other than H it is C–N at 3.46 Å.", "The relaxed crystal is itself among the listed phases, and the Materials Project or the COD lists a sample in its space group.", "No moments survive from a start with parallel spins.", "The band gap is indirect, from the zone-boundary point k = (0, 0.5, 0.5) to the zone-boundary point k = (0.5, 0, 0). The least direct gap lies at a point near k = (0, 0.4, 0). Here k is in the reciprocal axes of the conventional cell."]}, "run_times": {"relaxation_and_ground_state": ["The learned potential PET-MAD, first guess at the structure, which DFT may not use (40 atoms): 18 s on 4 vCPUs (Intel Xeon).", "r²SCAN+rVV10 single point (40 atoms, 24 k-points, spin-polarised): 13 s on 16 vCPUs (AMD EPYC).", "r²SCAN+rVV10 relaxation, 2 runs (40 atoms): 8 s (90 k-points, 2 steps) and 23 s (24 k-points, 15 steps) on 16 vCPUs (AMD EPYC).", "r²SCAN+rVV10 single point with band energies, 2 runs (40 atoms, 24 k-points): 10 s (bands at 31 k-points) and 19 s (bands at 77 k-points) on 16 vCPUs (AMD EPYC).", "Together these used 21 vCPU-minutes."]}}